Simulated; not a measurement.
{"formula": "CuAuSn2Se4", "space_group": "Fmm2", "property": "Mössbauer parameters", "of": {"nucleus": "197Au"}, "method": {"name": "r²SCAN+rVV10", "program": "dft", "known_error": "Those of linear gold(I) were 11 to 38% too small, and those of square-planar gold(III) up to 1.9 mm/s off, most of all where the measured one is near zero."}, "notes": ["Spin–orbit coupling is left out, which can move the gradients at and beside Au and Sn. In our tests it moved some heavy elements' by next to nothing, and Bi's in Bi₂Se₃ by over half."], "caution": "The crystal's structure or ground state is in some doubt; see the notes after the results.", "values": {"sites": {"Au": {"isomer_shift_mm_per_s": null, "quadrupole_splitting_mm_per_s": -4.65, "Vzz_1e21_V_per_m2": -43.6, "asymmetry": 0.18, "Vzz_axis": "along a (towards a neighbouring Se)"}}}, "structure": {"cell": {"a": 8.406, "b": 10.779, "c": 8.645}, "sites": [["Cu", "4a", 0, 0, 0], ["Au", "4a", 0, 0, 0.3273], ["Sn", "8b", 0.25, 0.25, 0.2187], ["Se", "8c", 0, 0.2227, 0.0198], ["Se", "8d", 0.2132, 0, 0.7948]], "relaxed_in": "r²SCAN+rVV10", "starting_structure": "a calculated one from the Alexandria database"}, "ground_state": {"method": "r²SCAN+rVV10", "program": "dft", "energy_above_hull_meV_per_atom": 136, "magnetic_order": "none"}, "notes_on_the_results": {"notes": ["The parameters are for atoms at rest. Velocities are for the γ ray of 77.3 keV. The splitting has the sign of eQVzz, for the ground level's tabulated quadrupole moment Q of +547 mb (Stone, IAEA, INDC(NDS)-0833, 2021).", "At Au the isomer shift comes out as +2.12 mm/s.", "By Löwdin's projections in the DFT code, Au's d orbitals hold 9.70 electrons, and dxy + dx²−y² − (dxz + dyz)/2 − dz² is +0.19, with z along the axis of Vzz. These counts move charge from anions to cations, so they compare only between sites with like neighbours, and to about 0.03 electron. A positive imbalance makes Vzz more positive, but uneven p orbitals, which aren't counted, often outweigh it.", "The isomer shift is against a source in Pt, from the density at the nucleus by a straight line that is fitted to the measured shifts of 12 sites. It misses those by nearly a fifth of their range, so the shift isn't given as a value.", "The remaining notes are on the crystal's structure and ground state.", "The crystal's relaxation moved far from the starting structure."]}, "run_times": {"this_property": ["r²SCAN+rVV10 single point with electric field gradients (8 atoms, 2,000 k-points): 5.1 min on 4 vCPUs (Intel Xeon).", "r²SCAN+rVV10 single point with electric field gradients on a coarser k-mesh as a check (8 atoms, 972 k-points): 1.9 min on 4 vCPUs (Intel Xeon).", "r²SCAN+rVV10 single point (8 atoms, 432 k-points): 55 s on 4 vCPUs (AMD EPYC).", "Together these used 32 vCPU-minutes."]}}